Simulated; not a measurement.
{"formula": "BaCuScTeSe2", "space_group": "Cmcm", "property": "phonon spectrum", "method": {"name": "harmonic phonons by finite displacements in r²SCAN+rVV10", "program": "Our DFT code for the forces and phonopy 4.13 for the interpolation, with our own scripts for the force constants and sums", "known_error": "In our tests of r²SCAN, 11 of 136 crystals with a measured structure had an imaginary mode, and in 7 crystals whose lowest mode was at 20i to 73i cm⁻¹, VASP's lay within 9 cm⁻¹ of it."}, "notes": ["The force constants are from frozen waves at 6 distinct wavevectors, on a superlattice that is at least 8 Å across.", "The LO–TO splitting is from Born charges and ε∞ found by perturbation theory in our DFT code with r²SCAN.", "The optical frequencies at Γ are without the shift of the longitudinal modes.", "The zone's boundary is listed only where a wave doubles the cell.", "The dispersion's lines are in the reciprocal axes of the conventional cell, and run from Γ up to the wave that doubles the primitive cell. A point with * is interpolated, which is least sure for the lowest branches, and can make a real mode imaginary. At ζ = 0 the longitudinal modes have their shift for that direction. On a superlattice under 10 Å across, a low mode with * can be off by half or more, as one was in our test of HfVGe.", "A negative frequency is an imaginary one.", "Wavevectors q are in the reciprocal axes of the conventional cell. After ≡ comes the shortest equivalent one.", "The values leave out spin–orbit coupling.", "The remaining notes are on the crystal's structure and ground state.", "r²SCAN+rVV10 puts Cu's and Ag's filled d levels too high, so such a compound's gap is typically 0.6 to 1.1 eV too narrow, and can close."], "caution": "Some of these results are doubtful; see the notes after them.", "values": {"has_imaginary_modes": true, "most_imaginary_frequency_cm-1": -24, "most_imaginary_at": "q = (1, 0, 0) ≡ (0, 1, 0)", "highest_frequency_cm-1": 255, "optical_frequencies_at_gamma_cm-1": [31, 47, 54, 60, 60, 66, 77, 80, 83, 95, 97, 99, 104, 110, 120, 125, 126, 137, 139, 149, 155, 161, 162, 163, 164, 170, 176, 180, 186, 196, 216, 231, 247], "highest_longitudinal_frequency_at_gamma_cm-1": 255, "frequencies_at_zone_boundary_cm-1": {"q = (1, 0, 0) ≡ (0, 1, 0)": [-24, 44, 47, 53, 53, 58, 60, 68, 68, 68, 73, 76, 78, 88, 102, 106, 116, 119, 124, 124, 138, 140, 153, 158, 161, 162, 164, 170, 172, 178, 180, 181, 197, 226, 237, 250], "q = (0, 0, 1/2)": [-5, -5, 33, 33, 54, 54, 63, 63, 72, 72, 90, 90, 91, 91, 106, 106, 110, 110, 124, 124, 138, 138, 151, 151, 158, 158, 162, 162, 177, 177, 185, 185, 224, 224, 251, 251], "q = (1, 0, 1/2) ≡ (0, 1, 1/2)": [38, 38, 54, 54, 55, 55, 59, 59, 64, 64, 83, 83, 83, 83, 103, 103, 113, 113, 122, 122, 139, 139, 152, 152, 162, 162, 163, 163, 176, 176, 182, 182, 232, 232, 239, 239], "q = (1/2, 1/2, 1/2)": [47, 47, 54, 54, 66, 66, 77, 77, 92, 92, 101, 101, 112, 112, 113, 113, 126, 126, 140, 140, 148, 148, 150, 150, 159, 159, 164, 164, 178, 178, 180, 180, 209, 209, 217, 217], "q = (1/2, 1/2, 0)": [48, 49, 50, 55, 63, 69, 69, 73, 83, 93, 93, 109, 112, 113, 116, 119, 124, 131, 135, 141, 148, 150, 151, 157, 157, 160, 163, 166, 171, 177, 181, 184, 196, 205, 212, 228]}, "dispersion_cm-1": {"(ζ, 0, 0)": {"ζ = 0": [0, 0, 0, 31, 47, 54, 60, 63, 66, 77, 80, 83, 95, 97, 99, 104, 110, 120, 125, 126, 137, 149, 155, 161, 161, 162, 164, 170, 176, 180, 186, 196, 216, 223, 231, 247], "ζ = 1/2*": [46, 51, 53, 58, 63, 68, 69, 70, 80, 94, 96, 109, 112, 113, 116, 119, 125, 131, 135, 141, 148, 150, 152, 156, 157, 159, 163, 165, 171, 176, 181, 184, 196, 205, 212, 228], "ζ = 1": [-24, 44, 47, 53, 53, 58, 60, 68, 68, 68, 73, 76, 78, 88, 102, 106, 116, 119, 124, 124, 138, 140, 153, 158, 161, 162, 164, 170, 172, 178, 180, 181, 197, 226, 237, 250]}, "(0, ζ, 0)": {"ζ = 0": [0, 0, 0, 31, 47, 54, 60, 61, 66, 77, 80, 83, 95, 99, 102, 104, 120, 125, 126, 133, 137, 139, 151, 155, 161, 161, 163, 164, 170, 176, 180, 186, 196, 216, 246, 250], "ζ = 1/2*": [-14, 30, 38, 39, 49, 56, 56, 61, 67, 75, 79, 80, 85, 92, 105, 107, 119, 124, 125, 125, 138, 139, 151, 156, 161, 162, 163, 167, 173, 176, 180, 183, 197, 222, 242, 250], "ζ = 1": [-24, 44, 47, 53, 53, 58, 60, 68, 68, 68, 73, 76, 78, 88, 102, 106, 116, 119, 124, 124, 138, 140, 153, 158, 161, 162, 164, 170, 172, 178, 180, 181, 197, 226, 237, 250]}, "(0, 0, ζ)": {"ζ = 0": [0, 0, 0, 35, 47, 54, 60, 61, 66, 79, 80, 83, 95, 97, 99, 109, 110, 120, 125, 126, 137, 139, 149, 155, 161, 161, 163, 164, 170, 176, 184, 186, 216, 231, 247, 255], "ζ = 1/4*": [-9, 17, 21, 35, 43, 60, 61, 62, 65, 78, 82, 85, 94, 96, 100, 109, 110, 119, 121, 125, 138, 139, 149, 154, 158, 162, 162, 162, 174, 177, 184, 185, 219, 230, 249, 254], "ζ = 1/3*": [-10, 16, 23, 40, 42, 59, 62, 64, 66, 77, 84, 87, 92, 95, 101, 110, 110, 115, 122, 125, 138, 139, 150, 153, 158, 160, 162, 162, 175, 177, 185, 185, 221, 228, 249, 253], "ζ = 1/2": [-5, -5, 33, 33, 54, 54, 63, 63, 72, 72, 90, 90, 91, 91, 106, 106, 110, 110, 124, 124, 138, 138, 151, 151, 158, 158, 162, 162, 177, 177, 185, 185, 224, 224, 251, 251]}}, "density_of_states": {"bin_width_cm-1": 20, "percent_of_modes": [0, 2, 11, 11, 10, 12, 9, 13, 15, 7, 5, 4, 1], "percent_imaginary": 0.1}, "mean_frequency_cm-1": null, "zero_point_energy_meV_per_atom": null, "vibrational_entropy_J_per_K_mol_atoms": null, "isochoric_heat_capacity_J_per_K_mol_atoms": null}, "structure": {"cell": {"a": 4.112, "b": 14.274, "c": 10.663}, "sites": [["Ba", "4c", 0, 0.2315, 0.25], ["Cu", "4c", 0, 0.5319, 0.25], ["Sc", "4a", 0, 0, 0], ["Te", "4c", 0, 0.9221, 0.25], ["Se", "8f", 0, 0.3766, 0.5576]], "relaxed_in": "r²SCAN+rVV10", "starting_structure": "a calculated one from the Open Quantum Materials Database"}, "ground_state": {"method": "r²SCAN+rVV10", "program": "our DFT code", "energy_above_hull_meV_per_atom": 40, "magnetic_order": "none"}, "notes_on_the_results": {"notes": ["There are imaginary modes at 2 of the 6 wavevectors that were calculated. The lowest calculated mode is 24i cm⁻¹ at the zone-boundary point q = (1, 0, 0) ≡ (0, 1, 0). It has 30% of its kinetic energy on Ba, 26% on Te, 26% on Se and 11% on Sc, and moves the atoms mostly along c. So the crystal would probably distort at 0 K, unless zero-point motion prevents it. Heat can make such a structure stable, which harmonic phonons can't show.", "The sums over the modes don't count as values, since they need every mode to be real. With every imaginary mode, which is 0.1% of all, taken as a real one of the same size, the sums over the zone give a mean frequency of 127 cm⁻¹, a zero-point energy of 23.6 meV per atom, and at 298 K an entropy of 40.5 and a heat capacity of 24.1 J/(K·mol of atoms)."]}, "run_times": {"this_property": ["Our DFT code, r²SCAN+rVV10 single point, 55 runs: from 16 s (12 atoms, 192 k-points) to 72 s (24 atoms, 96 k-points) on 16 vCPUs (AMD EPYC), summing to 47 min.", "Our DFT code, r²SCAN DFPT permittivity and Born charges with their ground state (12 atoms, 144 k-points, further k-points of its own for the field's response): 88 s on 16 vCPUs (AMD EPYC).", "phonopy, phonon spectrum and thermal properties from given force constants (12 atoms): 3 s on 4 vCPUs (AMD EPYC).", "phonopy, phonon density of states from given force constants (12 atoms): 2 s on 4 vCPUs (AMD EPYC).", "phonopy, phonon dispersion from given force constants (12 atoms): 2 s on 4 vCPUs (AMD EPYC).", "Together these used 13 vCPU-hours."]}}